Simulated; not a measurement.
{"formula": "PdInTaO6", "space_group": "P4_2nm", "property": "relaxed structure and formation energy", "method": {"name": "r²SCAN", "program": "dft", "known_error": "On oxides and halides in our tests, it missed measured formation enthalpies by 0.07 eV per atom and volumes by 1% on average. Its competing phases and elements may have used any of our builds. Put on one zero, their energies agreed within 0.13 meV per atom in nine of ten, but about one magnetic run in fifty ended in another state."}, "notes": ["A learned potential took the relaxation's first steps, and DFT finished it. No distortion of lower symmetry was looked for, except any that an order of spins or orbitals brings, so the crystal may be unstable against one.", "The values with spin–orbit coupling rest on a further run, with no atom moved. All the others leave it out.", "The hull is built from a list of measured and predicted phases of these elements, in the same method. Most of those were relaxed by a learned potential and then loosely by DFT, which in a few left the potential's cell as it was.", "In our tests the cohesive energies of 22 transition metals missed by 0.4 eV per atom on average, and a compound carries its elements' errors in proportion.", "A label such as O1 counts that element's sites, in the structure's order.", "Our list of phases has no other structure of this formula, so none was compared.", "The gap of an oxide of Zn, Cd, In or tetravalent Sn in r²SCAN is often half the real one."], "structure": {"cell": {"a": 4.725, "c": 9.458}, "sites": [["Pd", "2a", 0, 0, 0], ["In", "2a", 0, 0, 0.3325], ["Ta", "2a", 0, 0, 0.6628], ["O", "4c", 0.182, 0.182, 0.8305], ["O", "4c", 0.2001, 0.2001, 0.1575], ["O", "4c", 0.2031, 0.2031, 0.5123]], "relaxed_in": "r²SCAN", "before_relaxation": {"source": "a calculated one from the Alexandria database", "space_group": "P4_2nm", "cell": {"a": 4.787, "c": 9.575}, "sites": [["Pd", "2a", 0, 0, 0], ["In", "2a", 0, 0, 0.3324], ["Ta", "2a", 0, 0, 0.6624], ["O", "4c", 0.1815, 0.1815, 0.8293], ["O", "4c", 0.2007, 0.2007, 0.1584], ["O", "4c", 0.2022, 0.2022, 0.513]]}}, "values": {"formation_energy_eV_per_atom": -1.837, "energy_above_hull_meV_per_atom": 87, "cohesive_energy_eV_per_atom": 5.34, "band_gap_eV": 1.2, "gap_is_direct": false, "least_direct_gap_eV": 1.49, "density_g_per_cm3": 7.84, "volume_Å3_per_atom": 11.73, "magnetic_order": "none", "formation_energy_with_spin_orbit_eV_per_atom": -1.838, "band_gap_with_spin_orbit_eV": 1.21, "least_direct_gap_with_spin_orbit_eV": 1.5, "dimensions_of_bonding": 3, "is_polar": true, "nearest_neighbours_Å": {"Ta–O": 1.97, "Pd–O": 1.99, "In–O": 2.12}, "neighbours": {"Pd": "6 O (2 at 1.99, 2 at 2.00 and 2 at 2.01 Å) [PdO₆ octahedron, angles 74 to 101°]", "In": "6 O (2 at 2.12, 2 at 2.13 and 2 at 2.18 Å) [InO₆ octahedron, angles 77 to 102°]", "Ta": "6 O (2 at 1.97 and 4 at 2.00 Å) [TaO₆ octahedron, angles 75 to 99°]", "O1": "1 Ta at 2.00 Å, 1 Pd at 2.01 Å and 1 In at 2.12 Å", "O2": "1 Pd at 2.00 Å, 1 Ta at 2.00 Å and 1 In at 2.13 Å", "O3": "1 Ta at 1.97 Å, 1 Pd at 1.99 Å and 1 In at 2.18 Å"}, "shortest_distances_of_other_pairs_Å": {"In–Ta": 3.12, "Pd–In": 3.14, "Pd–Ta": 3.19}, "lowest_mixture_of_other_formulas": [{"formula": "Pd2In2O7", "space_group": "Fd-3m", "share_of_atoms": 0.611, "formation_energy_eV_per_atom": -1.183, "structure_is_from": "Alexandria"}, {"formula": "Ta2O5", "space_group": "C2/c", "share_of_atoms": 0.389, "formation_energy_eV_per_atom": -3.09, "structure_is_by_analogy": true}], "energy_above_that_mixture_meV_per_atom": 87}, "notes_on_the_results": {"notes": ["Through its 6 O, Pd shares edges with 1 In and 1 Ta, and corners with 4 In and 4 Ta. Through its 6 O, In shares edges with 1 Pd and 1 Ta, and corners with 4 Pd and 4 Ta. Through its 6 O, Ta shares edges with 1 Pd and 1 In, and corners with 4 Pd and 4 In.", "The formation energy is relative to fcc Pd (ferromagnetic in r²SCAN, unlike the real metal; the moments lower that metal by about 10 meV per Pd atom), tetragonal In, bcc Ta and O₂ molecules.", "No moments survive from a start with parallel spins.", "The band gap is indirect, from A to Γ. The least direct gap lies at Γ."]}, "run_times": {"relaxation_and_ground_state": ["The learned potential PET-MAD, first guess at the structure, which DFT may not use (18 atoms): 11 s on 4 vCPUs (AMD EPYC).", "r²SCAN single point, 3 runs (18 atoms): from 12 s (36 k-points) to 25 s (192 k-points) on 4 vCPUs (AMD EPYC), summing to 55 s.", "r²SCAN relaxation (18 atoms, 75 k-points, 6 steps): 22 s on 4 vCPUs (AMD EPYC).", "r²SCAN single point with band energies, 2 runs (18 atoms, 75 k-points): 23 s (bands at 12 k-points) and 29 s (bands at 46 k-points) on 4 vCPUs (AMD EPYC).", "r²SCAN+SOC single point with band energies (18 atoms, 36 k-points, bands at 12 k-points): 16 s on 16 vCPUs (AMD EPYC).", "Together these used 14 vCPU-minutes."]}}